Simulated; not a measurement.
{"formula": "Pr2SmN3", "space_group": "P-3m1", "property": "effective masses", "method": {"name": "r²SCAN without spin–orbit coupling or phonons, as the bare bands' conductivity masses, averaged over each edge's carriers at 300 K", "program": "Our DFT code and BoltzTraP2 26.3.1"}, "notes": ["A carrier's mass is the harmonic mean over directions.", "The distance to the next band is the least at one k-point, among the states within 0.1 eV of the edge.", "Real 4f levels, which are left out, can lie within the gap, and then take the place of a band edge.", "The remaining notes are on the crystal's structure and ground state.", "Pr and Sm are calculated as trivalent, with their 4f electrons held in the core, so those moments and levels are left out. Their PAW files are pslibrary's, regenerated with an added f projector that was set by agreement with VASP.", "Sm's empty 4f level may really lie below the conduction band, and narrow the gap."], "caution": "Some of these results are doubtful; see the notes after them.", "values": {"electron_mass_mₑ": 0.12, "electron_masses_by_direction_mₑ": {"in the ab plane": 0.12, "along c": 0.11}, "electron_density_of_states_mass_mₑ": 0.36, "effective_density_of_conduction_states_at_300_K_per_cm3": 5.5e+18, "conduction_bottom_at": "M", "distance_to_the_next_conduction_band_eV": 3.13, "hole_mass_mₑ": 0.45, "hole_masses_by_direction_mₑ": {"in the ab plane": 0.44, "along c": 0.47}, "hole_density_of_states_mass_mₑ": 1.2, "effective_density_of_valence_states_at_300_K_per_cm3": 3.1e+19, "valence_top_at": "Γ", "distance_to_the_next_valence_band_eV": 0.0}, "structure": {"cell": {"a": 3.649, "c": 8.944}, "sites": [["Pr", "2d", "1/3", "2/3", 0.3305], ["Sm", "1a", 0, 0, 0], ["N", "1b", 0, 0, 0.5], ["N", "2d", "1/3", "2/3", 0.8393]], "relaxed_in": "r²SCAN", "starting_structure": "a calculated one from the Open Quantum Materials Database"}, "ground_state": {"method": "r²SCAN", "program": "our DFT code", "energy_above_hull_meV_per_atom": 7, "magnetic_order_without_4f_moments": "none"}, "notes_on_the_results": {"notes": ["Three bands meet at the valence top, to within 5 meV.", "The gap of these bands, 0.11 eV, is well under HSE06's, 0.56, so a light band's mass is probably too light.", "The remaining notes are on the crystal's structure and ground state.", "In r²SCAN, a gap as narrow as this crystal's is often half the real one, or less."], "on_the_method": {"known_error": "These bands' gap is far from HSE06's, which our tests don't cover, and a light band's mass can then be off by a factor of two or more."}}, "run_times": {"this_property": ["Our DFT code, r²SCAN single point with band energies, 5 runs (6 atoms, 243 k-points): from 4 s (bands at 68 k-points) to 9 s (bands at 320 k-points) on 4 vCPUs (AMD EPYC), summing to 32 s.", "BoltzTraP2, band interpolation and Boltzmann transport (6 atoms, 4 bands, 501 irreducible k-points): 10 s on 4 vCPUs (AMD EPYC).", "Together these used 2.8 vCPU-minutes."]}}